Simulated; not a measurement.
{"formula": "MgAu5Zn6", "space_group": "Immm", "property": "orbital make-up of the electronic states", "method": {"name": "r²SCAN, with Löwdin's projections of the states", "program": "our DFT code", "known_error": "In our tests on 61 crystals, our DFT code and VASP agreed within 0.05 eV on a centre and 1 point on a share nine times in ten, but another choice of orbitals often changes a share by 10 to 60% of itself, and typically moves a centre by 0.1 eV, or by 0.3 for an early metal's d and 0.7 for a metal's p."}, "notes": ["Our DFT code projects the states on free atoms' orbitals, made orthogonal by Löwdin's method, and our own script averages over energy, so counts and shares are approximate.", "A shell's centre is the mean energy of the middle 80% of its filled states, over all its element's atoms, and its marks are the means around their 10% and 90% points. Its count includes its share of the bonds, so a formally empty shell has one too.", "In our tests against measurement (in arXiv:1505.05245 and arXiv:2007.11150), r²SCAN put the d states of Zn and Cd 1.6 to 3.2 eV too high.", "Energies are from the Fermi level, and states are counted down to −12 eV, or −17 for Zn 3d. A shell may have gaps between its marks, so its centre is a mean and needn't be a level. Weight in a distant band can pull a mark far out, and the centre too.", "Densities of states are of both spins, and are converged to about 5%, except beside narrow peaks and in dips. Those at the Fermi level are averaged over about 0.1 eV, so beside a steep edge they take in its tail.", "These states are calculated without spin–orbit coupling, which would split Au 5d."], "caution": "Some of these results are doubtful; see the notes after them.", "values": {"filled_shells": {"Au 5d": {"electrons_per_atom": 9.8, "centre_eV": -5.27, "lower_mark_eV": -7.2, "upper_mark_eV": -4.0}, "Zn 3d": {"electrons_per_atom": 10.0, "centre_eV": -7.97, "lower_mark_eV": -8.4, "upper_mark_eV": -7.0}}, "states_at_the_fermi_level_per_eV_per_atom": 0.22, "mean_states_per_eV_per_atom_in_ranges_from_the_fermi_level": {"−1.5 to 0 eV": 0.25, "−0.3 to 0 eV": 0.22, "0 to 0.3 eV": 0.21, "0 to 1.5 eV": 0.24}, "shares_at_the_fermi_level_percent": {"Au 5d": 9, "Zn 3d": 1, "the rest": 90}, "states_at_the_fermi_level_per_eV_per_atom_of_its_element": {"Au 5d": 0.048, "Zn 3d": 0.004}}, "structure": {"cell": {"a": 4.269, "b": 6.978, "c": 12.716}, "sites": [["Mg", "2a", 0, 0, 0], ["Au", "2d", 0.5, 0, 0.5], ["Au", "4i", 0, 0, 0.3207], ["Au", "4j", 0.5, 0, 0.1487], ["Zn", "4h", 0, 0.2264, 0.5], ["Zn", "8l", 0, 0.265, 0.1708]], "relaxed_in": "r²SCAN", "starting_structure": "a calculated one from the Alexandria database"}, "ground_state": {"method": "r²SCAN", "program": "our DFT code", "energy_above_hull_meV_per_atom": 44, "magnetic_order": "none"}, "notes_on_the_results": {"notes": ["Within 1.5 eV of the Fermi level the density of states, per eV and atom and averaged over about 0.1 eV, is highest (0.29) at the upper end of that range. Within 1.5 eV of the Fermi level it is lowest (0.21) at +0.20 eV.", "The rest of the states lies in shells that aren't named, such as most elements' outer s, or in no orbital, as between the atoms. At the Fermi level it is so large that the named shells are a poor description. Most metals' empty p shells aren't projected on, so their neighbours' counts and shares take in part of that weight."]}, "run_times": {"this_property": ["Our DFT code, r²SCAN single point with density of states (12 atoms, 9×9×9 k-mesh, 16×16×16 k-mesh for the density of states): 60 s on 16 vCPUs (AMD EPYC)."]}}